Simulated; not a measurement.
{"formula": "Y2CoIrGa", "space_group": "Imm2", "property": "electric field gradients and quadrupole couplings", "method": {"name": "r²SCAN", "program": "dft", "known_error": "These runs use the DFT code's usual PAW data, as the ground state did."}, "notes": ["The gradients are for atoms at rest. Vzz is the tensor's principal value of largest size. A coupling is the size of eQVzz/h, for the isotope's tabulated quadrupole moment Q (Stone, IAEA, INDC(NDS)-0833, 2021).", "Spin–orbit coupling is left out, which can move the gradients at and beside Ir. In our tests it moved some heavy elements' by next to nothing, and Bi's in Bi₂Se₃ by over half.", "The gradients are those of the magnetic state, whose order, uneven filling of the orbitals or slight distortion can give a site a gradient or an asymmetry that the structure's symmetry forbids. Where it makes a site's atoms differ, the largest is given. An NQR line leaves out the hyperfine field of that order, which would split it.", "The remaining notes are on the crystal's structure and ground state.", "r²SCAN puts the magnetic metals Cr, Fe and Co too low in energy beside many of their compounds, so one that has been made can seem unstable, most of all where that element is among its competing phases.", "r²SCAN can give a metal moments that are too large, or that the real one lacks, and can choose the wrong order."], "caution": "Some of these results are doubtful; see the notes after them.", "structure": {"cell": {"a": 4.199, "b": 8.406, "c": 5.49}, "sites": [["Y", "4d", 0, 0.2944, 0], ["Co", "2a", 0, 0, 0.2634], ["Ir", "2a", 0, 0, 0.7071], ["Ga", "2b", 0, 0.5, 0.5075]], "relaxed_in": "r²SCAN", "starting_structure": "a calculated one from the Open Quantum Materials Database"}, "values": {"sites": {"Y": {"Vzz_1e21_V_per_m2": -6.97, "asymmetry": 0.73}, "Co": {"Vzz_1e21_V_per_m2": 2.87, "asymmetry": 0.6, "isotope": "59Co", "quadrupole_coupling_size_MHz": 29.2, "highest_NQR_line_MHz": 6.02}, "Ir": {"Vzz_1e21_V_per_m2": -25.0, "asymmetry": 0.89, "Vzz_axis": "along c (towards a neighbouring Co)", "isotope": "191Ir", "quadrupole_coupling_size_MHz": 494, "highest_NQR_line_MHz": 278}, "Ga": {"Vzz_1e21_V_per_m2": 8.53, "asymmetry": 0.94, "isotope": "69Ga", "quadrupole_coupling_size_MHz": 35.3, "highest_NQR_line_MHz": 20.1}}}, "ground_state": {"method": "r²SCAN", "program": "dft", "energy_above_hull_meV_per_atom": 51, "magnetic_order": "ferromagnetic"}, "notes_on_the_results": {"notes": ["By Löwdin's projections in the DFT code, Ir's d orbitals hold 8.12 electrons, and dxy + dx²−y² − (dxz + dyz)/2 − dz² is +0.13, with z along the axis of Vzz. These counts move charge from anions to cations, so they compare only between sites with like neighbours, and to about 0.03 electron. A positive imbalance makes Vzz more positive, but uneven p orbitals, which aren't counted, often outweigh it.", "The gradient at Ir is less sure than the known error says.", "At Y, Co and Ga, a coarser mesh of k-points may change the gradient by up to a quarter, or by 0.04 × 10²¹ V/m² where it is small.", "Where the asymmetry is near 1, Vzz's sign and axis say little."]}, "run_times": {"this_property": ["r²SCAN single point with electric field gradients (5 atoms, 4,000 k-points, spin-polarised): 1.7 min on 16 vCPUs (Intel Xeon).", "r²SCAN single point with electric field gradients on a coarser k-mesh as a check (5 atoms, 1,944 k-points, spin-polarised): 3.3 min on 4 vCPUs (Intel Xeon).", "r²SCAN single point (5 atoms, 1,152 k-points, spin-polarised): 3.1 min on 4 vCPUs (AMD EPYC).", "Together these used 54 vCPU-minutes."]}}